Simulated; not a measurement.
{"material": "Ruddlesden–Popper Sr₂TiO₄ with 2 Ca for Sr in 4 formula units, in the lowest arrangement found, stress-free", "wanted": "its permittivity, soft modes and gap, as a capacitor's dielectric", "series": ["Ruddlesden–Popper Sr₂TiO₄ with 2 M for Sr in 4 formula units, in the lowest arrangement found, stress-free: M changes", "Ruddlesden–Popper Sr₂TiO₄ with n times 1 Ca for Sr, in the lowest arrangement found, stress-free: the share changes"], "method": "Plane-wave PAW DFT in VASP 6.6.1 (a patched build, r10), at 0 K and without spin, in a neutral periodic cell, Sr₆Ca₂Ti₄O₁₆. It has a cutoff of 600 eV, mostly the GW potentials, a correction for Pulay stress, and 8 k-points, moved a quarter of a step off Γ. The learned potential PET-MAD relaxed all 5 distinct arrangements of the added and missing atoms. It then searched for distortions from 184 shaken starts, and PBEsol relaxed its lowest 6 minima and went on from the lowest. The arrangements had two searches, of which the second and longer favoured symmetric ones, and replaced the first only if PBEsol put it 3 meV per formula unit lower. As the cell repeats, its added Ca atoms form endless sheets of sites under 4 Å apart. Each functional relaxed the atoms and the lattice itself, and went on downhill wherever a vibration at Γ was unstable, alone or with a strain, whose stiffness was taken from the learned potential. So only distortions with this cell's period were tried. Force constants are by central differences: along all 81 directions in PBEsol, and along the soft and polar ones (20 in r²SCAN+rVV10 and 15 in the LDA) in the others, with PBEsol's between the rest. Optical permittivities and Born charges are by perturbation theory, which VASP doesn't have for meta-GGAs. So each permittivity that is labelled r²SCAN+rVV10 has that functional's structure and forces, but PBEsol's optical part and Born charges on that structure. For fields of 1 MV/cm, the atoms are relaxed at fixed strain under the field's forces on their zero-field Born charges, with the symmetry that the field leaves. Gaps are on a finer mesh through Γ. A hybrid's is for the r²SCAN+rVV10 structure, as PBEsol's gap there plus the hybrid's change from it on a coarse mesh. The dielectric-dependent hybrid is PBE0 with its share of exact exchange set to 1 over PBEsol's mean optical permittivity there.", "definitions": "Permittivities are relative and at fixed strain, for one domain with classical ions at 0 K, and have no part from moving walls, hopping defects or carriers. a, b and c are the conventional axes of the ideal Ruddlesden–Popper structure, as this cell deforms them. Where it shears them, values along a, b and c are along the three perpendicular directions that lie nearest to them. A mean is a third of the trace. A numerical range is for every force constant being 0.1 eV/Å² stiffer or softer, and a permittivity is given as over a value where a direction that carries a dipole is too flat to resolve. The permittivity between two fields is the change in electric displacement over the change in field, each applied to the relaxed cell. An axis's soft mode is the lowest transverse vibration that gives at least a tenth of the ions' permittivity along it, or else the one that gives most. Where several give about a tenth, a slight change in the forces can change which that is. A negative frequency is an imaginary one. A polar distortion is one that allows a polarisation which the ions on their ideal sites wouldn't, and may be only a dopant's off-centring. Shifts are from the nearest ideal sites, less the anions' mean shift. Their polarisation has no part from the electrons, and includes that of the atoms that move around a dopant or vacancy, which isn't ferroelectricity. Space groups hold within 0.012 Å, and coordinations are Hoppe's effective ones. A cell's framework is the bonds of the cations on Ti's sites, up to 1.3 times each one's mean length. The cell counts as its phase while it keeps most of the ideal framework's bonds, gains few others, and keeps roughly its shape, so it may be tilted, distorted, or rebuilt around a dopant.", "known_errors": ["Against measurements, where the first method is judged by marks that were set beforehand. In these checks alone, a cell with any polar distortion counts as having a 1/ε of 0, since none of the measured crystals is ferroelectric.", "1/ε of titanates and KTaO₃ at room temperature, in r²SCAN+rVV10, PBEsol and the LDA: 5 values are off by a mean 46%, 61% and 32%, or with signs −43%, −61% and −12% (mark 20%). That misses. Scored again afterwards, with each polar cell's own permittivity: 5 values are off by a mean 36%, 42% and 32%, or with signs −33%, −41% and −12%.", "1/ε of rutile, titanates and BaZrO₃ under 50 K, in r²SCAN+rVV10, PBEsol and the LDA: 6 values are off by a mean 32%, 49% and 31%, or with signs −27%, −49% and −2.7% (mark 20%). That misses.", "1/ε between undoped oxides or their axes, in r²SCAN+rVV10, PBEsol and the LDA: 20 changes are off by 23%, 24% and 26% of their mean size (mark 50%); the sign is right in 20, 20 and 20 of 20 (mark 80%). That passes. Scored again afterwards, with each polar cell's own permittivity: 20 changes are off by 24%, 26% and 26% of their mean size; the sign is right in 20, 19 and 20 of 20.", "1/ε with doping or alloying, in rutile, perovskites and MgO, where Al in rutile has only a sign, in r²SCAN+rVV10, PBEsol and the LDA: 7 changes are off by 132%, 122% and 136% of their mean size (mark 50%); the sign is right in 8, 5 and 7 of 10 (mark 80%). That misses. Scored again afterwards, with each polar cell's own permittivity: 7 changes are off by 62%, 72% and 63% of their mean size; the sign is right in 8, 6 and 7 of 10.", "Whether a crystal, alloy or strained film is ferroelectric when cold, in r²SCAN+rVV10, PBEsol and the LDA: it's right in 17, 15 and 17 of 19 (mark 80%). That passes.", "SrTiO₃'s permittivity between ±1 MV/cm at room temperature, from a fit that is probably extrapolated, and which of two directions in rutile a field lowers more, in r²SCAN+rVV10, PBEsol and the LDA: 1 value is off by 39%, 54% and 17%, or with signs 39%, 54% and 17% (mark 30%); the sign is right in 1, 1 and 1 of 1 (mark 100%). That misses.", "Undoped oxides' soft modes at room temperature, in r²SCAN+rVV10, PBEsol and the LDA: 11 values are off by a mean 17%, 27% and 15%, or with signs −14%, −27% and −9% (mark 15%). That misses.", "Undoped oxides' lattice constants at room temperature, in r²SCAN+rVV10, PBEsol and the LDA: 12 values are off by a mean 0.2%, 0.3% and 1.2%, or with signs −0.2%, −0.3% and −1.2% (mark 0.5%). That passes.", "Undoped oxides' optical permittivity, which for the first method is PBEsol's on its structure, in r²SCAN+rVV10, PBEsol and the LDA: 7 values are off by a mean 15%, 16% and 15%, or with signs 15%, 16% and 15% (mark 10%). That misses.", "Undoped oxides' gaps, mostly optical ones, in HSE06, the dielectric-dependent hybrid, r²SCAN+rVV10, PBEsol and the LDA: 18 values are off by a mean 8%, 6%, 29%, 42% and 40%, or with signs −2.6%, 3.0%, −29%, −42% and −40% (mark 10%); 11 changes are off by 38%, 20%, 38%, 48% and 43% of their mean size (mark 50%); the sign is right in 10, 11, 10, 9 and 10 of 11 (mark 80%). That passes.", "A ferroelectric cell's permittivity is that of one frozen domain. So a dopant or strain that makes it more polar can lower it here, and yet raise it at room temperature, by bringing the Curie point nearer. No such permittivity has a check against measurements.", "A finer k-mesh moved a soft mode's force constant by up to 0.1 eV/Å² in rutile, anatase and SrTiO₃, which is about 3% of a permittivity of 100, and 30% of one of 1,000. Equivalent axes can differ by as much. Four cases were repeated whole on finer meshes, which moved their gaps by under 1%.", "In the first 63 repeats in Quantum ESPRESSO, with other potentials, PBEsol's 1/ε differed by a median 3%. Soft crystals differed more: KTaO₃'s permittivity was about 330 here and 2,500 there, and BaO's 109 and 75.", "A doped cell is one arrangement, and not an average over them. So the arrangement, and the cell's shape, can decide the sign of a change, and of a trend with the share.", "The learned potential slightly favours polar forms. Of the first 135 cells that were searched again from another seed, two ended lower, by 1 and 4 meV per formula unit. "], "doubts": ["Some of these results are doubtful; see the notes after them."], "static_permittivity_along_a_b_c": {"r²SCAN+rVV10": [71.1, 82.7, 19.8], "PBEsol": [85.9, 103, 20.6], "LDA": [64.5, 87.3, 19.2]}, "mean_static_permittivity": {"r²SCAN+rVV10": 57.9, "PBEsol": 69.9, "LDA": 57.0}, "optical_permittivity_along_a_b_c": {"PBEsol on the r²SCAN+rVV10 structure": [5.14, 5.15, 4.83], "PBEsol": [5.13, 5.14, 4.83], "LDA": [5.14, 5.16, 4.85]}, "along b (the most polarisable axis in PBEsol)": {"static_permittivity's_numerical_range": {"r²SCAN+rVV10": [67.1, "no upper bound"], "PBEsol": [79.2, "no upper bound"], "LDA": [63.0, "no upper bound"]}, "permittivity_between_fields_of_±1_MV_per_cm": {"r²SCAN+rVV10": 76.0, "PBEsol": 90.8, "LDA": 71.5}, "polarisation_gained_in_each_field_uC_per_cm2": {"r²SCAN+rVV10": [7.22, 6.05], "PBEsol": [8.85, 7.06], "LDA": [6.24, 6.24]}, "energy_stored_in_each_field_J_per_cm3": {"r²SCAN+rVV10": [2.95, 2.91], "PBEsol": [3.39, 3.33], "LDA": [2.93, 2.93]}}, "soft_mode_along_a_b_c_per_cm": {"r²SCAN+rVV10": [140, 27, 354], "PBEsol": [126, 28, 227], "LDA": [134, 24, 236]}, "its_share_of_the_ions'_permittivity": {"r²SCAN+rVV10": [0.36, 0.26, 0.59], "PBEsol": [0.3, 0.33, 0.1], "LDA": [0.1, 0.38, 0.14]}, "the_cell's_lowest_and_highest_optical_vibration_per_cm": {"PBEsol": [28, 814]}, "gap_eV": {"r²SCAN+rVV10": 2.41, "PBEsol": 2.01, "LDA": 2.0, "HSE06": 3.53, "dielectric-dependent hybrid": 3.79}, "dielectric-dependent_hybrid's_share_of_exact_exchange": 0.198, "space_group": {"r²SCAN+rVV10": "Cm, barely polar", "PBEsol": "Cm, barely polar", "LDA": "Cmm2, barely polar"}, "a_b_c_A": {"r²SCAN+rVV10": [3.867, 3.869, 12.353], "PBEsol": [3.867, 3.87, 12.281], "LDA": [3.83, 3.834, 12.151]}, "angles_deg": {"r²SCAN+rVV10": [90.0, 90.0, 90.0], "PBEsol": [90.0, 90.0, 90.0], "LDA": [90.0, 90.0, 90.0]}, "volume_per_formula_unit_A3": {"r²SCAN+rVV10": 92.4, "PBEsol": 91.9, "LDA": 89.21}, "mean_polar_shift_of_Ti_along_a_b_c_A": {"r²SCAN+rVV10": [0.0, -0.002, -0.01], "PBEsol": [0.0, -0.004, -0.008], "LDA": [0.0, 0.0, -0.008]}, "polarisation_of_the_ions'_shifts_by_formal_charges_uC_per_cm2": {"r²SCAN+rVV10": 0.4, "PBEsol": 0.7, "LDA": 0.4}, "mean_angle_at_the_anions_that_join_octahedra_deg": {"r²SCAN+rVV10": 175.5, "PBEsol": 174.6, "LDA": 175.3}, "what_explains_them_in_r²SCAN+rVV10": {"by_element": {"Ca": {"mean_bond_A": 2.505, "shortest_bond_A": 2.34, "coordination": 7.2, "largest_shift_A": 0.15, "mean_PBEsol_born_charge_along_a_b_c_e": [2.32, 2.35, 2.69]}, "Sr": {"mean_bond_A": 2.644, "shortest_bond_A": 2.369, "coordination": 8.5, "largest_shift_A": 0.09, "mean_PBEsol_born_charge_along_a_b_c_e": [2.37, 2.37, 2.71]}, "Ti": {"mean_bond_A": 1.949, "shortest_bond_A": 1.929, "coordination": 6.0, "largest_shift_A": 0.07, "mean_PBEsol_born_charge_along_a_b_c_e": [6.98, 7.0, 5.18]}, "O": {"largest_shift_A": 0.29, "mean_PBEsol_born_charge_along_a_b_c_e": [-2.92, -2.93, -2.65]}}, "framework's_bonds": {"ideal": 24, "lost": 0, "new": 0}, "valence_edge": {"over_the_mean_potential_at_the_oxygen_cores_eV": 121.82, "elements'_shares": {"O": 0.97}}, "conduction_edge": {"over_the_mean_potential_at_the_oxygen_cores_eV": 124.24, "elements'_shares": {"Ti": 0.95}}}, "changes": {"from": "Ruddlesden–Popper Sr₂TiO₄, stress-free", "1000 over the mean static permittivity": {"r²SCAN+rVV10": -1.5, "PBEsol": -1.1, "LDA": -2.0, "methods_agree_on_the_sign": "yes"}, "the permittivity between fields of ±1 MV/cm along the most polarisable axis": {"r²SCAN+rVV10": 8.6, "PBEsol": 8.7, "LDA": 5.7, "methods_agree_on_the_sign": "yes"}, "the gap, in eV": {"r²SCAN+rVV10": -0.02, "PBEsol": 0.01, "LDA": 0.01, "HSE06": -0.02, "dielectric-dependent hybrid": -0.03, "methods_agree_on_the_sign": "too close to tell"}}, "r²SCAN+rVV10_structure": {"cell_A": [[3.867, 3.869, -0.001], [3.867, -3.869, 0.001], [0.0, 0.003, -12.353]], "fractional_positions": {"Ca": "0.0188 0.4812 0.1449; 0.4819 0.0181 0.1448", "Sr": "0.9965 0.5035 0.8565; 0.5012 0.9988 0.8564; 0.9998 0.0003 0.6448; 0.9983 0.9983 0.3507; 0.4997 0.5002 0.6448; 0.5017 0.5017 0.3507", "Ti": "0.0000 0.5000 0.4960; 0.4998 0.0002 0.4960; 0.9993 0.9997 0.0059; 0.5003 0.5007 0.0059", "O": "0.0060 0.4940 0.6566; 0.9925 0.5075 0.3336; 0.2499 0.2501 0.4927; 0.0358 0.0363 0.1604; 0.9845 0.9834 0.8442; 0.4935 0.0065 0.6566; 0.5075 0.9925 0.3336; 0.2442 0.2558 0.9915; 0.2499 0.7501 0.4965; 0.2574 0.7565 0.0069; 0.7499 0.2501 0.4965; 0.7499 0.7501 0.5003; 0.4637 0.4642 0.1604; 0.5166 0.5155 0.8442; 0.7579 0.7421 0.0220; 0.7435 0.2426 0.0069"}}, "notes_on_the_results": {"doubts": ["In r²SCAN+rVV10, PBEsol and the LDA a vibration that carries a dipole is so soft that the static permittivity along b (the most polarisable axis in PBEsol) is uncertain by more than 20%.", "In r²SCAN+rVV10, PBEsol and the LDA a vibration is so flat that the space group, and the directions of any tilts or polarisation, aren't settled."]}, "run_times": ["a search with the learned potential PET-MAD (28 atoms): 113 s on 16 vCPUs (AMD EPYC).", "a search with the learned potential PET-MAD (28 atoms): 191 s on 32 vCPUs (AMD EPYC).", "PBEsol relaxation in VASP, 7 runs (28 atoms): 274 to 423 s each on 16 vCPUs (AMD EPYC, Intel Xeon).", "PBEsol forces on displaced atoms in VASP, 6 runs (28 atoms): 969 to 1,705 s each on 16 vCPUs (AMD EPYC, Intel Xeon).", "r²SCAN+rVV10 relaxation in VASP (28 atoms): 1,161 s on 16 vCPUs (Intel Xeon).", "PBEsol permittivity and Born charges by perturbation theory in VASP, 2 runs (28 atoms): 962 to 1,008 s each on 16 vCPUs (AMD EPYC).", "r²SCAN+rVV10 forces on displaced atoms in VASP, 7 runs (28 atoms): 652 to 997 s each on 16 vCPUs (AMD EPYC).", "r²SCAN+rVV10 relaxation under constant forces in VASP, 3 runs (28 atoms): 1,104 to 1,361 s each on 16 vCPUs (AMD EPYC).", "r²SCAN+rVV10 levels on a fine mesh in VASP (28 atoms): 331 s on 16 vCPUs (AMD EPYC).", "PBEsol relaxation under constant forces in VASP, 2 runs (28 atoms): 269 to 428 s each on 16 vCPUs (Intel Xeon).", "PBEsol levels on a fine mesh in VASP, 2 runs (28 atoms): 283 to 348 s each on 16 vCPUs (AMD EPYC).", "LDA relaxation in VASP (28 atoms): 712 s on 16 vCPUs (AMD EPYC).", "LDA forces on displaced atoms in VASP (28 atoms): 1,854 s on 16 vCPUs (AMD EPYC).", "LDA permittivity and Born charges by perturbation theory in VASP (28 atoms): 1,068 s on 16 vCPUs (AMD EPYC).", "LDA relaxation under constant forces in VASP (28 atoms): 462 s on 16 vCPUs (AMD EPYC).", "LDA levels on a fine mesh in VASP (28 atoms): 296 s on 16 vCPUs (Intel Xeon).", "HSE06 single point in VASP (28 atoms): 935 s on 32 vCPUs (AMD EPYC).", "dielectric-dependent hybrid single point in VASP (28 atoms): 850 s on 32 vCPUs (Intel Xeon)."]}